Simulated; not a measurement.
{"formula": "CoInTaS3", "space_group": "P2_1/m", "property": "orbital make-up of the electronic states", "method": {"name": "r²SCAN, with Löwdin's projections of the states", "program": "our DFT code", "known_error": "In our tests on 61 crystals, our DFT code and VASP agreed within 0.05 eV on a centre and 1 point on a share nine times in ten, but another choice of orbitals often changes a share by 10 to 60% of itself, and typically moves a centre by 0.1 eV, or by 0.3 for an early metal's d and 0.7 for a metal's p."}, "notes": ["Our DFT code projects the states on free atoms' orbitals, made orthogonal by Löwdin's method, and our own script averages over energy, so counts and shares are approximate.", "A shell's centre is the mean energy of the middle 80% of its filled states, over all its element's atoms, and its marks are the means around their 10% and 90% points. Its count includes its share of the bonds, so a formally empty shell has one too.", "Energies are from the Fermi level, and states are counted down to −12 eV, or −17 for In 5s, In 5p, Ta 5d and S 3p. A shell may have gaps between its marks, so its centre is a mean and needn't be a level. Weight in a distant band can pull a mark far out, and the centre too.", "Densities of states are of both spins, and are converged to about 5%, except beside narrow peaks and in dips. Those at the Fermi level are averaged over about 0.1 eV, so beside a steep edge they take in its tail.", "The rest of the states lies in shells that aren't named, such as most elements' outer s, or in no orbital, as between the atoms. Most metals' empty p shells aren't projected on, so their neighbours' counts and shares take in part of that weight.", "These states are calculated without spin–orbit coupling, which would split In 5p and Ta 5d.", "The remaining notes are on the crystal's structure and ground state.", "Without a U, r²SCAN can turn an insulating sulfide or selenide with moments into a metal, as r²SCAN did GaV₄S₈ in our tests, though most such metals had no gap in HSE06 either.", "r²SCAN can give a metal moments that are too large, or that the real one lacks, and can choose the wrong order.", "r²SCAN puts the magnetic metals Cr, Fe and Co too low in energy beside many of their compounds, so this crystal's energy above the hull may be too high."], "caution": "The crystal's structure or ground state is in some doubt; see the notes after the results.", "structure": {"cell": {"a": 7.926, "b": 3.448, "c": 9.951, "beta": 116.52}, "sites": [["Co", "2e", 0.0793, 0.25, 0.1065], ["In", "2e", 0.322, 0.25, 0.7952], ["Ta", "2e", 0.712, 0.25, 0.6767], ["S", "2e", 0.0742, 0.25, 0.3306], ["S", "2e", 0.552, 0.25, 0.3849], ["S", "2e", 0.764, 0.25, 0.9326]], "relaxed_in": "r²SCAN", "starting_structure": "a calculated one from the Alexandria database"}, "values": {"filled_shells": {"Co 3d": {"electrons_per_atom": 7.8, "centre_eV": -2.52, "lower_mark_eV": -5.1, "upper_mark_eV": -0.9}, "In 5s": {"electrons_per_atom": 1.7, "centre_eV": -4.11, "lower_mark_eV": -7.3, "upper_mark_eV": -1.8}, "In 5p": {"electrons_per_atom": 1.0, "centre_eV": null, "lower_mark_eV": null, "upper_mark_eV": -1.8}, "Ta 5d": {"electrons_per_atom": 3.8, "centre_eV": null, "lower_mark_eV": null, "upper_mark_eV": -1.1}, "S 3p": {"electrons_per_atom": 4.6, "centre_eV": -4.63, "lower_mark_eV": -6.7, "upper_mark_eV": -2.0}}, "states_at_the_fermi_level_per_eV_per_atom": 0.2, "mean_states_per_eV_per_atom_in_ranges_from_the_fermi_level": {"−1.5 to 0 eV": 0.4, "−0.3 to 0 eV": 0.2, "0 to 0.3 eV": 0.21, "0 to 1.5 eV": 0.5}, "shares_at_the_fermi_level_percent": {"Ta 5d": 39, "Co 3d": 34, "S 3p": 14, "In 5p": 6, "In 5s": 1, "the rest": 6}, "states_at_the_fermi_level_per_eV_per_atom_of_its_element": {"Co 3d": 0.4, "In 5s": 0.014, "In 5p": 0.071, "Ta 5d": 0.46, "S 3p": 0.055}}, "ground_state": {"method": "r²SCAN", "program": "our DFT code", "energy_above_hull_meV_per_atom": 104, "magnetic_order": "ferromagnetic", "kind_of_order_is_decided_in_this_method": false}, "notes_on_the_results": {"notes": ["Part of In 5p lies far down, among the s bands, which pull its lower mark down to −14.5 eV, and can pull its centre too, which comes out at −6.01 eV, so neither is given as a value.", "Part of Ta 5d lies far down, among the s bands, which pull its lower mark down to −10.4 eV, and can pull its centre too, which comes out at −4.17 eV, so neither is given as a value.", "Within 1.5 eV of the Fermi level the density of states, per eV and atom and averaged over about 0.1 eV, is highest (0.82) at the lower end of that range. Within 1.5 eV of the Fermi level it is lowest (0.16) at −0.60 eV.", "The remaining notes are on the crystal's structure and ground state.", "The crystal's relaxation moved far from the starting structure.", "The magnetic order is undecided, since the lowest states are too close to rank with confidence."]}, "run_times": {"this_property": ["Our DFT code, r²SCAN single point with density of states (12 atoms, 200 k-points, 1,368-point k-mesh for the density of states, spin-polarised): 1.9 min on 16 vCPUs (AMD EPYC)."]}}